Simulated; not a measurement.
{"formula": "CoAl2O4", "space_group": "Fd-3m", "property": "surface energy and band edges", "of": {"face": "(3 1 1)", "terminations": ["2 O (out of 3 O), with O at 0.25 Å beneath it as cut", "O (out of 3 O), with Al at 0.50 Å, 3 O at 1.03 Å and O at 1.29 Å beneath it as cut"]}, "method": {"name": "r²SCAN+U (U = 2.3 eV on Co) on a slab", "program": "dft"}, "notes": ["The cut shares one plane's atoms unevenly between the two sides, and a face that ends in a whole plane can have very different values.", "The cut breaks 14.7 Al–O (1.92 Å) and 5.5 Co–O (1.96 Å) bonds per nm², for the two new faces together.", "The slab's two sides differ, so its energy and stress are their means, and any pair of numbers is in the order of the terminations.", "With a U, the d or f electrons at a face may have several states, and no other was sought.", "The slab is bare and stoichiometric. A learned potential (PET-OMat) chose its cut.", "The remaining notes are on the crystal's structure and ground state.", "In our tests on oxides, the gap in r²SCAN with a U missed measured ones by 0.5 eV on average, and was about as often too wide as too narrow.", "r²SCAN+U can choose the wrong magnetic order, or give one to a crystal that really has none."], "caution": "Some of these results are doubtful; see the notes after them.", "values": {"mean_surface_energy_J_per_m2": null, "ionisation_energy_eV": null, "electron_affinity_eV": null}, "structure": {"origin_choice": 2, "cell": {"a": 8.107}, "sites": [["Co", "8a", 0.125, 0.125, 0.125], ["Al", "16d", 0.5, 0.5, 0.5], ["O", "32e", 0.2647, 0.2647, 0.2647]], "relaxed_in": "r²SCAN+U (U = 2.3 eV on Co)", "starting_structure": "a calculated one from the Materials Project", "slab": {"atoms": 112, "thickness_A": 19.6, "surface_cell": {"a": 5.73, "b": 9.93, "gamma": 106.8}}}, "ground_state": {"method": "r²SCAN+U", "program": "dft", "energy_above_hull_meV_per_atom": 0, "magnetic_order": "antiferromagnetic"}, "notes_on_the_results": {"notes": ["As cut, the slab has an electric field inside, from a polar cut or from charge that passes between its sides, and it wasn't relaxed. Another termination of this face needn't have one. Such a field tilts a slab's levels, and makes its energy depend on its thickness. So its figures are unreliable, and none is given as a value."], "on_the_method": {"known_error": "None applies, since it gives no value."}}, "run_times": {"this_property": ["The learned potential PET-OMat, first guess at the structure, which DFT may not use (14 atoms): 8 s on 4 vCPUs (Intel Xeon).", "The learned potential PET-OMat, screening and relaxations of candidate slabs, 5 runs: from 76 s (at most 96 atoms, 1 face) to 7.2 min (at most 200 atoms, 1 face) on 16 vCPUs, summing to 18 min.", "r²SCAN+U relaxation in a fixed cell, 8 runs (spin-polarised): from 18 s (14 atoms, 108 k-points, 5 steps) to 13 min (84 atoms, 6 k-points, cell with vacuum, 9 steps) on 16 vCPUs, summing to 25 min.", "r²SCAN+U single point, 6 runs (spin-polarised): from 20 s (14 atoms, 96 k-points) to 69 s (28 atoms, 72 k-points) on 4 vCPUs (AMD EPYC), summing to 3.5 min.", "r²SCAN+U single point, 17 runs (spin-polarised): from 32 s (84 atoms, 4 k-points, cell with vacuum) to 14 min (84 atoms, 70 k-points, cell with vacuum) on 16 vCPUs (AMD EPYC), summing to 63 min.", "r²SCAN+U single point, 2 runs (112 atoms, 60 k-points, spin-polarised, cell with vacuum): 14 to 16 min each on 32 vCPUs (AMD EPYC).", "r²SCAN+U single point with band energies, 2 runs (spin-polarised, cell with vacuum): 3.5 min (84 atoms, 12 k-points, bands at 29 k-points) and 8.3 min (140 atoms, 9 k-points, bands at 20 k-points) on 16 vCPUs (AMD EPYC).", "r²SCAN+U single point with band energies (14 atoms, 4×4×4 k-mesh, bands at 1 k-point, spin-polarised): 8 s on 4 vCPUs (AMD EPYC).", "HSE06 single point with band energies (14 atoms, 4×4×4 k-mesh, bands at 1 k-point, spin-polarised): 24 s on 16 vCPUs (AMD EPYC).", "HSE06 single point, unfinished (84 atoms, 4 k-points, spin-polarised, cell with vacuum): 13 h on 16 vCPUs (AMD EPYC).", "HSE06 single point (56 atoms, 6 k-points, spin-polarised, cell with vacuum): 3.0 h on 16 vCPUs (Intel Xeon).", "Together these used 295 vCPU-hours.", "These runs were for 7 cuts of its faces together."]}}